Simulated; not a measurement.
{"formula": "TlHg2PdBr8", "space_group": "P-1", "property": "effective masses", "method": {"name": "r²SCAN+rVV10 without spin–orbit coupling or phonons, as the bare bands' conductivity masses, averaged over each edge's carriers at 300 K", "program": "The DFT code and BoltzTraP2 26.3.1"}, "notes": ["A carrier's mass is the harmonic mean over directions.", "The distance to the next band is the least at one k-point, among the states within 0.1 eV of the edge.", "The moments are held in their order, which a real crystal may have lost at 300 K. Another order, even of nearly the same energy, can halve or double a heavy mass.", "The remaining notes are on the crystal's structure and ground state.", "r²SCAN+rVV10 can choose the wrong magnetic order, or give one to a crystal that really has none."], "caution": "Some of these results are doubtful; see the notes after them.", "structure": {"cell": {"a": 6.662, "b": 7.427, "c": 8.013, "alpha": 91.15, "beta": 72.49, "gamma": 90.33}, "sites": [["Tl", "1a", 0, 0, 0], ["Hg", "2i", 0.5013, 0.4554, 0.7358], ["Pd", "1b", 0, 0, 0.5], ["Br", "2i", 0.2454, 0.8896, 0.6505], ["Br", "2i", 0.2575, 0.8879, 0.2292], ["Br", "2i", 0.2401, 0.3778, 0.4985], ["Br", "2i", 0.2352, 0.3666, 1.014]], "relaxed_in": "r²SCAN+rVV10", "starting_structure": "a calculated one from the Alexandria database"}, "values": {"electron_mass_mₑ": 3.0, "electron_masses_by_direction_mₑ": {"at 3° from c": 1.2, "at 12° from [110]": 7.8, "at 20° from [1−10]": 19}, "electron_mass_within_layers_mₑ": 2.1, "electron_density_of_states_mass_mₑ": 6.5, "effective_density_of_conduction_states_at_300_K_per_cm3": 4.1e+20, "distance_to_the_next_conduction_band_of_its_spin_eV": 0.66, "hole_mass_mₑ": 3.8, "hole_masses_by_direction_mₑ": {"at 12° from the normal to the ac plane": 2.4, "at 8° from the normal to the ab plane": 3.7, "at 13° from a": 10}, "hole_mass_within_layers_mₑ": 3.3, "hole_density_of_states_mass_mₑ": 4.6, "effective_density_of_valence_states_at_300_K_per_cm3": 2.5e+20, "distance_to_the_next_valence_band_of_its_spin_eV": 0.15}, "ground_state": {"method": "r²SCAN+rVV10", "program": "dft", "energy_above_hull_meV_per_atom": 90, "magnetic_order": "antiferromagnetic"}, "notes_on_the_results": {"notes": ["The gap of these bands, 0.20 eV, is well under HSE06's, 0.68, so their edges may be other states than the real ones, or have other shapes.", "The magnetic cell is twice as large as the crystal's primitive cell. That folds the bands, so the next band can be the same one, brought from another wavevector.", "The remaining notes are on the crystal's structure and ground state.", "In r²SCAN+rVV10, a gap as narrow as this crystal's is often half the real one, or less."], "on_the_method": {"known_error": "We have no test on magnets or on bands as narrow as its electrons' and holes', whose masses depend strongly on the functional, and whose real carriers often hop as small polarons."}}, "run_times": {"this_property": ["r²SCAN+rVV10 single point with band energies, 6 runs (24 atoms, 120 k-points, spin-polarised): from 66 s (bands at 37 k-points) to 5.3 min (bands at 320 k-points) on 16 vCPUs, summing to 19 min.", "BoltzTraP2, band interpolation and Boltzmann transport (24 atoms, 8 bands, 545 irreducible k-points): 5 s on 4 vCPUs (AMD EPYC).", "Together these used 5.2 vCPU-hours."]}}